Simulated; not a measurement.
{"formula": "WSe2", "space_group": "P-6m2", "property": "phonon spectrum", "method": {"name": "harmonic phonons by finite displacements in r²SCAN+rVV10", "program": "The DFT code for the forces and phonopy 4.13 for the interpolation, with our own scripts for the force constants and sums", "known_error": "In our tests of r²SCAN on insulators without moments, the highest optical frequency at Γ, without any longitudinal shift, was typically 1.3% from the measured one (91 crystals) and the entropy at 298 K 1.2% (62), with nine in ten within about 6 and 4%, but one soft polar mode was 30% too low."}, "notes": ["The force constants are from frozen waves at 4 distinct wavevectors, on a superlattice that is at least 6 Å across.", "The LO–TO splitting is from Born charges and ε∞ found by perturbation theory with r²SCAN.", "The sums over the modes are given whether or not the crystal survives to each temperature, and leave out anharmonicity and thermal expansion.", "An instability between the calculated wavevectors could be missed, as could a weak one to a uniform strain.", "The Debye temperature is that of a Debye spectrum with the same mean frequency, and can lie far from the usual one, which rests on the sound waves.", "The dispersion's lines are in the reciprocal axes of the conventional cell, and run from Γ up to the wave that doubles the primitive cell. A point with * is interpolated, which is least sure for the lowest branches, and can make a real mode imaginary. At ζ = 0 the longitudinal modes have their shift for that direction. On a superlattice under 10 Å across, a low mode with * can be off by half or more, as one was in our test of HfVGe.", "The values leave out spin–orbit coupling.", "The remaining notes are on the crystal's structure and ground state.", "The gap in r²SCAN+rVV10 is typically 20 to 30% too narrow, by our tests.", "With spin–orbit coupling a gap in r²SCAN+rVV10 is usually too narrow, so it needn't be nearer the real one than the gap without."], "caution": "Some of these results are doubtful; see the notes after them.", "values": {"has_imaginary_modes": null, "highest_frequency_cm-1": 311, "optical_frequencies_at_gamma_cm-1": [11, 11, 12, 12, 18, 18, 24, 24, 34, 174, 174, 175, 175, 175, 175, 176, 176, 248, 248, 248, 248, 248, 248, 248, 248, 251, 253, 253, 255, 308, 310, 310, 311], "frequencies_at_zone_boundary_cm-1": {"A": [6, 6, 7, 7, 13, 13, 14, 14, 18, 18, 31, 33, 174, 174, 175, 175, 175, 175, 176, 176, 248, 248, 248, 248, 248, 248, 248, 248, 252, 252, 254, 254, 309, 309, 310, 310], "M": [98, 99, 100, 101, 122, 123, 123, 126, 130, 131, 131, 131, 193, 194, 194, 195, 213, 213, 214, 215, 231, 232, 232, 233, 241, 242, 242, 242, 259, 259, 259, 259, 265, 266, 266, 266], "L": [98, 99, 100, 101, 122, 122, 124, 125, 130, 130, 131, 131, 193, 193, 195, 195, 213, 213, 214, 215, 231, 231, 232, 232, 241, 241, 242, 242, 259, 259, 259, 259, 265, 265, 266, 266]}, "dispersion_cm-1": {"(ζ, 0, 0)": {"ζ = 0": [0, 0, 0, 11, 11, 12, 12, 18, 18, 24, 24, 34, 174, 174, 175, 175, 175, 175, 176, 176, 248, 248, 248, 248, 248, 248, 248, 249, 251, 253, 253, 255, 308, 309, 310, 311], "ζ = 1/4*": [68, 69, 69, 71, 74, 76, 76, 78, 100, 100, 101, 102, 184, 185, 185, 186, 201, 203, 203, 204, 227, 228, 228, 229, 245, 245, 245, 246, 266, 268, 268, 269, 283, 284, 284, 285], "ζ = 1/2": [98, 99, 100, 101, 122, 123, 123, 126, 130, 131, 131, 131, 193, 194, 194, 195, 213, 213, 214, 215, 231, 232, 232, 233, 241, 242, 242, 242, 259, 259, 259, 259, 265, 266, 266, 266]}, "(ζ, ζ, 0)": {"ζ = 0": [0, 0, 0, 11, 11, 12, 12, 18, 18, 24, 24, 34, 174, 174, 175, 175, 175, 175, 176, 176, 248, 248, 248, 248, 248, 248, 248, 249, 251, 253, 253, 255, 308, 309, 310, 311], "ζ = 1/3*": [126, 126, 126, 127, 127, 129, 129, 129, 138, 138, 138, 139, 204, 204, 205, 205, 210, 211, 211, 212, 213, 214, 214, 215, 245, 245, 245, 245, 252, 253, 253, 253, 267, 267, 267, 267], "ζ = 1/2": [98, 99, 100, 101, 122, 123, 123, 126, 130, 131, 131, 131, 193, 194, 194, 195, 213, 213, 214, 215, 231, 232, 232, 233, 241, 242, 242, 242, 259, 259, 259, 259, 265, 266, 266, 266]}, "(0, 0, ζ)": {"ζ = 0": [0, 0, 0, 11, 11, 12, 12, 18, 18, 24, 24, 35, 174, 174, 175, 175, 175, 175, 176, 176, 248, 248, 248, 248, 248, 248, 248, 248, 251, 253, 253, 255, 309, 309, 310, 311], "ζ = 1/4*": [3, 3, 7, 9, 9, 14, 14, 18, 18, 19, 28, 34, 174, 174, 175, 175, 175, 175, 176, 176, 248, 248, 248, 248, 248, 248, 248, 248, 251, 252, 254, 255, 309, 309, 310, 311], "ζ = 1/2": [6, 6, 7, 7, 13, 13, 14, 14, 18, 18, 31, 33, 174, 174, 175, 175, 175, 175, 176, 176, 248, 248, 248, 248, 248, 248, 248, 248, 252, 252, 254, 254, 309, 309, 310, 310]}}, "density_of_states": {"bin_width_cm-1": 20, "percent_of_modes": [0, 1, 2, 4, 6, 9, 10, 0, 1, 10, 12, 9, 16, 15, 2, 1]}, "mean_frequency_cm-1": 190, "mean_frequency_by_element_cm-1": {"W": 166, "Se": 201}, "debye_temperature_of_the_mean_frequency_K": 364, "widest_gap_cm-1": 35, "branch_groups": [{"branches": 12, "range_cm-1": [0, 139], "kinetic_energy_percent": {"W": 59, "Se": 41}}, {"branches": 24, "range_cm-1": [174, 311], "kinetic_energy_percent": {"Se": 79, "W": 21}}], "zero_point_energy_meV_per_atom": 35.3, "vibrational_free_energy_meV_per_atom": {"50 K": 35, "100 K": 32, "200 K": 15, "298 K": -11, "600 K": -136, "1000 K": -360}, "vibrational_entropy_J_per_K_mol_atoms": {"50 K": 2.7, "100 K": 9.3, "200 K": 21.7, "298 K": 30.6, "600 K": 47.3, "1000 K": 59.9}, "isochoric_heat_capacity_J_per_K_mol_atoms": {"50 K": 5.5, "100 K": 14.0, "200 K": 21.1, "298 K": 23.1, "600 K": 24.5, "1000 K": 24.8}, "isochoric_specific_heat_at_298_K_J_per_g_K": 0.203, "mean_on_site_force_constant_N_per_m": {"W": 370, "Se": 206}, "rms_displacement_along_one_axis_at_298_K_Å": null, "rms_displacement_along_one_axis_at_0_K_Å": null, "rms_displacement_by_axis_at_298_K_Å": null}, "measured": ["Measured on WSe2 (P63/mmc): Debye temperature 235 K (polycrystal, calorimetric, relaxation calorimetry).", "Measured on WSe2 (P63/mmc): heat capacity 72.6 J/(mol K), or 24.2 J/(K·mol of atoms) (298.15 K).", "Measured on WSe2 (P63/mmc): heat capacity 72.6 J/(mol K) (298.15 K).", "Measured on WSe2 (P63/mmc): highest zone-centre phonon 310 cm⁻¹ (resonant Raman scattering).", "Measured on WSe2 (P63/mmc): standard entropy 34.4 J/(K·mol of atoms) (298 K, from 1460-1600 K data, uncertainty 33, vapour pressure).", "Measured on WSe2 (P63/mmc): standard entropy 103.2 J/(mol K) (298 K, from 1460-1600 K data, uncertainty 33, vapour pressure).", "Measured on WSe2 (P63/mmc): standard entropy 89.9 J/(mol K) (powder, 298.15 K, heat capacity extrapolated from 60 K to 0 K, uncertain, heat capacity integration)."], "structure": {"cell": {"a": 3.303, "c": 26.503}, "sites": [["W", "1a", 0, 0, 0], ["W", "1d", "1/3", "2/3", 0.5], ["W", "2g", 0, 0, 0.2517], ["Se", "2g", 0, 0, 0.4372], ["Se", "2h", "1/3", "2/3", 0.0628], ["Se", "2i", "2/3", "1/3", 0.1889], ["Se", "2i", "2/3", "1/3", 0.3145]], "relaxed_in": "r²SCAN+rVV10", "starting_structure": "a calculated one from the Open Quantum Materials Database"}, "ground_state": {"method": "r²SCAN+rVV10", "program": "dft", "energy_above_hull_meV_per_atom": 5, "magnetic_order": "none"}, "notes_on_the_results": {"notes": ["The mode of 6 cm⁻¹ at A is within the calculation's noise of zero, and so might be imaginary.", "The optical frequencies at Γ are without the shift of the longitudinal modes, which takes none above the highest.", "The zone's boundary is listed only where a wave doubles the cell. The softest mode there has 54% of its kinetic energy on W and 46% on Se, and moves the atoms mostly perpendicular to c.", "A mode at Γ or on the zone's boundary is too soft, beside the calculation's noise, to be sure of its frequency or that it's real, so the displacements are unsettled and may be far off, and the sums at 50 to 200 K are less sure than the rest.", "The remaining notes are on the crystal's structure and ground state.", "The crystal lies 5 meV per atom above another structure of this formula, a measured one (COD 9012193) in space group P6_3/mmc."]}, "run_times": {"this_property": ["r²SCAN+rVV10 single point (12 atoms, 200 k-points): 28 s on 4 vCPUs (AMD EPYC).", "r²SCAN+rVV10 single point, 44 runs: from 19 s (12 atoms, 200 k-points) to 78 s (24 atoms, 100 k-points) on 16 vCPUs, summing to 31 min.", "r²SCAN DFPT permittivity and Born charges with their ground state (12 atoms, 64 k-points, further k-points of its own for the field's response): 17 s on 16 vCPUs (AMD EPYC).", "phonopy, phonon spectrum and thermal properties from given force constants (12 atoms): 3 s on 4 vCPUs (AMD EPYC).", "phonopy, phonon density of states from given force constants (12 atoms): 2 s on 4 vCPUs (AMD EPYC).", "phonopy, phonon dispersion from given force constants (12 atoms): 2 s on 4 vCPUs (AMD EPYC).", "Together these used 8.4 vCPU-hours."]}}